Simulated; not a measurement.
{"material": "amorphous Si₀.₉Mg₀.₁O₁.₉ on InSb", "family": "amorphous insulators on silicon, germanium and other cubic channels", "design": {"channel": "InSb", "host": "Si", "guest": "Mg", "share": 0.1, "nitrogen": 0}, "what": "one periodic stack of amorphous Si₀.₉Mg₀.₁O₁.₉ and InSb(001), with two interfaces", "formula": "In48Mg7O145Sb40Si63", "method": "A stack is periodic, with two abrupt interfaces on InSb(001), and has no native oxide, interlayer, hydrogen or fixed charge. Both of the channel's faces end in In. The insulator has just enough extra anions to take the electrons of the faces' cut bonds. The insulator was melted and quenched between the faces by the learned potential PET-MAD, with every mass set to 25 u, under restraints that keep the channel whole, its back bonds free of anions, the anions apart and the film unpolarised. Then r²SCAN relaxed it for up to about eight steps at one k-point, with the channel's inner planes held, and lined up the two sides by the potentials at their atoms. The insulator's edges are medians over 6 cells of the glass alone, which PET-MAD quenched and r²SCAN relaxed. They are from PBE0 with 1/ε∞ of exact exchange, in one snapshot of PET-MAD's zero-point and 300 K vibrations. The channel's edges are HSE06's at r²SCAN's lattice, with the valence edge raised as spin–orbit coupling raises r²SCAN's. The code is our DFT code, but for the channel's lattice and spin–orbit shift and the glass's ε∞, which are VASP's.", "check_against_measurements": {"summary": "This method failed its check, against internal photoemission from one group on 12 channels and photoemission from seven groups on silicon. Between channels, a change in the insulator's conduction edge over the channel's valence edge was 0.68 eV off (root mean square), where 0.5 was allowed and predicting no change gives 0.70. A change of insulator was 0.69 eV off for electrons, against 0.64, and 0.87 for holes, against 0.92. Without silica, both were about twice as far off as predicting no change. Against internal photoemission, the conduction edges of insulators other than silica lay 0.5 eV too low on silicon, on average, and 0.5 eV too high on germanium. Barriers for holes were 0.7 eV too high on average, and Al₂O₃'s and HfO₂'s on silicon 0.9 to 2.3 eV too high. Nine of the alloy channels weren't compared, SiGe among them. The channel's gap, which the barrier for electrons subtracts, is unchecked, as are the density, the permittivity and the bonds.", "properties": {}}, "caveats": ["The potential feels no long-range field, and it sets where the ions near the interface end up, and so the interface's dipole. Melting eight pairs again in r²SCAN moved their mean barriers by up to 0.7 eV, and the standard errors leave that out.", "A stack has a gap if r²SCAN gives it over 0.3 eV at its one k-point. The others are averaged in, and the mean is unsound if they are the majority.", "By our own rule, a cell is partly crystallised if its cations' strongest Bragg peak is over half a perfect crystal's. Glassy ones have 0.15 to 0.4 of it, and some lie between.", "The hybrid's gaps of these glasses can miss those of real films by about 2 eV either way. Silica's is 9.9 eV against a measured 8.9 (Afanas'ev and Stesmans, 2000)."], "caution": "Some of these results are doubtful; see the notes after them.", "this_stack": {"electron_barrier_ev": 5.617, "hole_barrier_ev": 3.234, "r2scan_gap_at_one_k_point_ev": 0.955}, "mean_of_all_stacks": {"electron_barrier_ev": 4.613, "hole_barrier_ev": 4.239, "percent_with_a_gap": 90.0}, "partly_crystallised": false, "strongest_bragg_peak_of_the_cations": 0.157, "mean_atom_of_the_channel_faces": {"bonds_to_insulator_anions": 2.25, "bonds_to_insulator_cations": 0.375, "bonds_along_the_face": 0.0, "share_with_under_four_bonds": 0.125}, "largest_force_left_ev_angstrom": 0.045, "quench_ps": 13.8, "structure_from_learned_potential": {"lattice_angstrom": [[13.113, 0.0, 0.0], [0.0, 13.113, 0.0], [0.0, 0.0, 36.188]], "sites_fractional": [["In", 0.0599, 0.0628, 0.4432], ["In", 0.2835, 0.2349, 0.4549], ["In", 0.0007, 0.465, 0.4531], ["In", 0.2572, 0.7758, 0.4465], ["In", 0.5495, 0.0406, 0.4552], ["In", 0.7556, 0.2531, 0.4264], ["In", 0.4704, 0.4847, 0.4626], ["In", 0.7523, 0.7626, 0.455], ["Sb", 0.1465, 0.3681, 0.4086], ["Sb", 0.3975, 0.1227, 0.4043], ["Sb", 0.135, 0.8929, 0.4005], ["Sb", 0.3804, 0.6275, 0.4117], ["Sb", 0.6099, 0.3941, 0.406], ["Sb", 0.8986, 0.1247, 0.3949], ["Sb", 0.6289, 0.8833, 0.4079], ["Sb", 0.8809, 0.6233, 0.415], ["In", 0.0171, 0.2669, 0.3589], ["In", 0.2646, 0.0129, 0.3588], ["In", 0.9996, 0.7517, 0.3636], ["In", 0.2537, 0.5053, 0.3631], ["In", 0.5041, 0.2575, 0.3601], ["In", 0.7527, 0.9985, 0.3604], ["In", 0.5038, 0.7532, 0.3632], ["In", 0.7532, 0.5076, 0.3637], ["Sb", 0.125, 0.125, 0.3171], ["Sb", 0.375, 0.375, 0.3171], ["Sb", 0.125, 0.625, 0.3171], ["Sb", 0.375, 0.875, 0.3171], ["Sb", 0.625, 0.125, 0.3171], ["Sb", 0.875, 0.375, 0.3171], ["Sb", 0.625, 0.625, 0.3171], ["Sb", 0.875, 0.875, 0.3171], ["In", 0.0, 0.0, 0.2718], ["In", 0.25, 0.25, 0.2718], ["In", 0.0, 0.5, 0.2718], ["In", 0.25, 0.75, 0.2718], ["In", 0.5, 0.0, 0.2718], ["In", 0.75, 0.25, 0.2718], ["In", 0.5, 0.5, 0.2718], ["In", 0.75, 0.75, 0.2718], ["Sb", 0.125, 0.375, 0.2265], ["Sb", 0.375, 0.125, 0.2265], ["Sb", 0.125, 0.875, 0.2265], ["Sb", 0.375, 0.625, 0.2265], ["Sb", 0.625, 0.375, 0.2265], ["Sb", 0.875, 0.125, 0.2265], ["Sb", 0.625, 0.875, 0.2265], ["Sb", 0.875, 0.625, 0.2265], ["In", 0.0, 0.25, 0.1812], ["In", 0.25, 0.0, 0.1812], ["In", 0.0, 0.75, 0.1812], ["In", 0.25, 0.5, 0.1812], ["In", 0.5, 0.25, 0.1812], ["In", 0.75, 0.0, 0.1812], ["In", 0.5, 0.75, 0.1812], ["In", 0.75, 0.5, 0.1812], ["Sb", 0.125, 0.125, 0.1359], ["Sb", 0.375, 0.375, 0.1359], ["Sb", 0.125, 0.625, 0.1359], ["Sb", 0.375, 0.875, 0.1359], ["Sb", 0.625, 0.125, 0.1359], ["Sb", 0.875, 0.375, 0.1359], ["Sb", 0.625, 0.625, 0.1359], ["Sb", 0.875, 0.875, 0.1359], ["In", 0.0051, 0.0, 0.0917], ["In", 0.2468, 0.2537, 0.0912], ["In", 0.003, 0.4968, 0.0906], ["In", 0.2499, 0.7511, 0.0897], ["In", 0.5054, 0.992, 0.0899], ["In", 0.7519, 0.2448, 0.0925], ["In", 0.4986, 0.4977, 0.0899], ["In", 0.7402, 0.7568, 0.0928], ["Sb", 0.1338, 0.3834, 0.0445], ["Sb", 0.3697, 0.1168, 0.0489], ["Sb", 0.1423, 0.8931, 0.0459], ["Sb", 0.373, 0.6201, 0.0428], ["Sb", 0.624, 0.3629, 0.046], ["Sb", 0.8717, 0.1167, 0.0491], ["Sb", 0.6206, 0.8605, 0.0417], ["Sb", 0.8571, 0.6181, 0.0532], ["In", 0.9845, 0.2627, 0.0108], ["In", 0.2792, 0.0018, 0.9922], ["In", 0.9881, 0.7635, 0.0247], ["In", 0.2231, 0.5385, 0.9939], ["In", 0.4883, 0.2416, 0.005], ["In", 0.7742, 0.9682, 0.0042], ["In", 0.525, 0.7044, 0.9971], ["In", 0.7511, 0.4876, 0.0036], ["Si", 0.8067, 0.7425, 0.8762], ["O", 0.0693, 0.8893, 0.7395], ["O", 0.1076, 0.4689, 0.6356], ["Si", 0.4264, 0.0968, 0.5123], ["O", 0.4275, 0.3823, 0.8165], ["Si", 0.7445, 0.8861, 0.5236], ["O", 0.6856, 0.1432, 0.6245], ["O", 0.9487, 0.5943, 0.7133], ["O", 0.8538, 0.4134, 0.5183], ["Si", 0.6004, 0.4958, 0.5253], ["Si", 0.944, 0.2247, 0.6717], ["O", 0.1647, 0.5952, 0.9446], ["O", 0.9617, 0.5616, 0.9501], ["O", 0.5714, 0.351, 0.7664], ["O", 0.3649, 0.986, 0.6743], ["Si", 0.1356, 0.5049, 0.7936], ["O", 0.2308, 0.5577, 0.7738], ["O", 0.7099, 0.5227, 0.6348], ["O", 0.5612, 0.9161, 0.9185], ["O", 0.0682, 0.8849, 0.8782], ["O", 0.2768, 0.4008, 0.9466], ["Si", 0.5806, 0.1061, 0.6434], ["O", 0.5335, 0.8615, 0.8442], ["O", 0.8014, 0.1131, 0.9047], ["Si", 0.3944, 0.3627, 0.9326], ["O", 0.4146, 0.3258, 0.7016], ["Si", 0.5879, 0.5097, 0.94], ["O", 0.2762, 0.6617, 0.6433], ["O", 0.9479, 0.9389, 0.9341], ["Si", 0.9692, 0.85, 0.7638], ["O", 0.4628, 0.7571, 0.9503], ["O", 0.2899, 0.5262, 0.5194], ["O", 0.0137, 0.8636, 0.8055], ["O", 0.6353, 0.7877, 0.7875], ["O", 0.6134, 0.5716, 0.9787], ["O", 0.8703, 0.8412, 0.9885], ["O", 0.6892, 0.4329, 0.9382], ["Si", 0.501, 0.9323, 0.8784], ["O", 0.4633, 0.6482, 0.6667], ["O", 0.8238, 0.9809, 0.6956], ["Si", 0.7019, 0.4514, 0.5988], ["Si", 0.7749, 0.2267, 0.6158], ["O", 0.0598, 0.4289, 0.7059], ["O", 0.2653, 0.7538, 0.5669], ["Mg", 0.5798, 0.3787, 0.8191], ["Si", 0.912, 0.8261, 0.9458], ["O", 0.0558, 0.5152, 0.5023], ["Si", 0.8058, 0.6025, 0.642], ["O", 0.4389, 0.9881, 0.4921], ["O", 0.9974, 0.2851, 0.5068], ["O", 0.3836, 0.3678, 0.5502], ["O", 0.901, 0.4036, 0.9921], ["O", 0.9995, 0.9188, 0.6632], ["O", 0.0427, 0.0101, 0.6031], ["O", 0.2728, 0.9288, 0.7332], ["Mg", 0.3878, 0.6245, 0.5413], ["O", 0.8564, 0.1892, 0.5865], ["O", 0.916, 0.757, 0.8562], ["O", 0.8664, 0.924, 0.7617], ["O", 0.2139, 0.7496, 0.7545], ["Si", 0.8294, 0.809, 0.5992], ["O", 0.1958, 0.3345, 0.5145], ["O", 0.8747, 0.3387, 0.4545], ["O", 0.3704, 0.9335, 0.5759], ["O", 0.7463, 0.2659, 0.7432], ["O", 0.1697, 0.0316, 0.6596], ["O", 0.9052, 0.2837, 0.786], ["O", 0.6845, 0.0244, 0.748], ["Si", 0.1783, 0.7825, 0.5368], ["O", 0.0121, 0.7514, 0.9504], ["O", 0.1879, 0.6092, 0.704], ["O", 0.1222, 0.8821, 0.5547], ["O", 0.5178, 0.0306, 0.6162], ["Si", 0.4133, 0.0391, 0.5924], ["O", 0.5877, 0.5819, 0.9051], ["Si", 0.0201, 0.9172, 0.5739], ["O", 0.3653, 0.3694, 0.4795], ["Si", 0.3814, 0.8107, 0.5726], ["Si", 0.0258, 0.5942, 0.5342], ["Si", 0.9397, 0.9602, 0.5013], ["O", 0.6002, 0.471, 0.5708], ["Si", 0.5799, 0.1477, 0.8687], ["O", 0.7644, 0.6713, 0.7482], ["Si", 0.1032, 0.4134, 0.8482], ["O", 0.0711, 0.3934, 0.9519], ["O", 0.7579, 0.2974, 0.8807], ["O", 0.5245, 0.1628, 0.4955], ["Si", 0.2872, 0.0713, 0.6589], ["O", 0.1759, 0.0493, 0.9566], ["O", 0.8953, 0.179, 0.8446], ["O", 0.9535, 0.9895, 0.5451], ["O", 0.8854, 0.0611, 0.4836], ["Si", 0.6268, 0.2823, 0.7354], ["Si", 0.7703, 0.9437, 0.7339], ["Si", 0.1801, 0.8452, 0.728], ["O", 0.0144, 0.1735, 0.9672], ["O", 0.5062, 0.5666, 0.5122], ["O", 0.5801, 0.3923, 0.5021], ["O", 0.7648, 0.6263, 0.8755], ["O", 0.9333, 0.2323, 0.7161], ["Si", 0.0332, 0.561, 0.622], ["Si", 0.7149, 0.1401, 0.9357], ["O", 0.3839, 0.344, 0.8891], ["O", 0.0497, 0.0873, 0.9028], ["O", 0.034, 0.5005, 0.7699], ["O", 0.0987, 0.5345, 0.836], ["O", 0.9498, 0.8233, 0.5868], ["Si", 0.3937, 0.663, 0.6294], ["Mg", 0.4747, 0.2918, 0.5149], ["O", 0.4076, 0.5824, 0.5959], ["Si", 0.1698, 0.3562, 0.9273], ["Si", 0.8809, 0.8924, 0.6722], ["O", 0.7585, 0.8525, 0.5659], ["O", 0.0394, 0.5596, 0.5771], ["O", 0.7241, 0.0114, 0.5204], ["O", 0.5086, 0.0489, 0.8639], ["O", 0.6039, 0.0468, 0.6819], ["Si", 0.0578, 0.638, 0.9596], ["O", 0.1776, 0.7996, 0.6856], ["O", 0.8159, 0.8827, 0.6343], ["Si", 0.1129, 0.2392, 0.514], ["O", 0.0778, 0.1923, 0.8074], ["O", 0.392, 0.8964, 0.8976], ["O", 0.7227, 0.8118, 0.855], ["Si", 0.1029, 0.1353, 0.9398], ["Mg", 0.2108, 0.2418, 0.796], ["O", 0.8762, 0.4185, 0.7348], ["O", 0.7012, 0.1163, 0.4577], ["Si", 0.2969, 0.2806, 0.7039], ["Si", 0.8649, 0.6863, 0.7196], ["O", 0.423, 0.263, 0.9562], ["O", 0.5681, 0.6897, 0.7282], ["O", 0.3746, 0.6357, 0.7327], ["O", 0.59, 0.6661, 0.8413], ["O", 0.9386, 0.7349, 0.7565], ["Si", 0.2529, 0.6389, 0.7407], ["O", 0.7118, 0.3309, 0.6045], ["O", 0.8345, 0.253, 0.6546], ["O", 0.4762, 0.9925, 0.7352], ["O", 0.7973, 0.4973, 0.5759], ["O", 0.7501, 0.254, 0.9515], ["O", 0.4236, 0.8154, 0.7065], ["Si", 0.5076, 0.3177, 0.6693], ["O", 0.9138, 0.9638, 0.8616], ["Si", 0.1084, 0.3867, 0.6685], ["Si", 0.4006, 0.296, 0.847], ["Mg", 0.4472, 0.4417, 0.5924], ["Si", 0.9763, 0.2454, 0.8198], ["O", 0.0879, 0.6999, 0.5304], ["O", 0.2332, 0.8066, 0.4985], ["O", 0.6513, 0.4715, 0.8481], ["O", 0.136, 0.1776, 0.4739], ["Si", 0.5807, 0.0565, 0.7257], ["O", 0.3156, 0.2216, 0.8329], ["O", 0.44, 0.1085, 0.557], ["Si", 0.4596, 0.6973, 0.7078], ["O", 0.1039, 0.1719, 0.5496], ["O", 0.9168, 0.5461, 0.6357], ["Si", 0.6502, 0.5809, 0.8654], ["O", 0.4448, 0.7606, 0.5407], ["O", 0.8252, 0.7781, 0.9195], ["O", 0.506, 0.2013, 0.6533], ["O", 0.7906, 0.6439, 0.6824], ["Si", 0.7914, 0.1808, 0.8667], ["Mg", 0.4196, 0.3459, 0.7631], ["Si", 0.9782, 0.8614, 0.847], ["O", 0.7002, 0.8449, 0.724], ["Si", 0.4516, 0.8746, 0.9377], ["O", 0.3238, 0.0928, 0.6171], ["O", 0.1622, 0.4019, 0.8865], ["Si", 0.7707, 0.1028, 0.4943], ["O", 0.0371, 0.2927, 0.6555], ["Si", 0.7683, 0.3456, 0.9213], ["O", 0.6081, 0.1591, 0.9127], ["O", 0.4788, 0.4503, 0.9438], ["Si", 0.6206, 0.7822, 0.8313], ["O", 0.7978, 0.2185, 0.5084], ["O", 0.7017, 0.0626, 0.9688], ["O", 0.2829, 0.2837, 0.7485], ["O", 0.2906, 0.1679, 0.6865], ["O", 0.563, 0.1744, 0.7375], ["O", 0.6719, 0.8145, 0.4996], ["O", 0.8811, 0.396, 0.9215], ["O", 0.6878, 0.1422, 0.8459], ["Si", 0.88, 0.3086, 0.4983], ["O", 0.7087, 0.5513, 0.5146], ["Si", 0.2997, 0.4059, 0.5192], ["O", 0.0789, 0.6633, 0.642], ["O", 0.5209, 0.2471, 0.852], ["O", 0.6103, 0.33, 0.6945], ["O", 0.4931, 0.3968, 0.6377], ["O", 0.1726, 0.2344, 0.9276], ["O", 0.9803, 0.1125, 0.6593], ["O", 0.8031, 0.6936, 0.6099], ["O", 0.0792, 0.6393, 0.0045], ["O", 0.4164, 0.7768, 0.6141], ["Mg", 0.982, 0.1326, 0.5732], ["Si", 0.6665, 0.7439, 0.7469], ["Si", 0.178, 0.6848, 0.6678], ["Si", 0.9975, 0.9792, 0.8952], ["Si", 0.0528, 0.0197, 0.6485], ["Si", 0.3859, 0.9304, 0.7134], ["O", 0.2233, 0.3516, 0.6787], ["O", 0.8558, 0.8677, 0.5006], ["O", 0.409, 0.9411, 0.972], ["O", 0.0014, 0.3464, 0.8467], ["O", 0.9003, 0.6119, 0.528], ["Si", 0.9774, 0.4881, 0.7304], ["O", 0.171, 0.3888, 0.8095], ["Si", 0.8177, 0.5221, 0.5336], ["O", 0.3306, 0.1698, 0.5038], ["Si", 0.8646, 0.2989, 0.7448], ["Si", 0.9551, 0.439, 0.9531], ["O", 0.892, 0.7919, 0.6958], ["O", 0.0414, 0.9411, 0.4797]]}, "structure_after_r2scan": {"lattice_angstrom": [[13.113, 0.0, 0.0], [0.0, 13.113, 0.0], [0.0, 0.0, 36.188]], "sites_fractional": [["In", 0.0555, 0.0657, 0.4447], ["In", 0.2711, 0.2361, 0.4581], ["In", 0.9901, 0.4733, 0.4565], ["In", 0.2627, 0.7803, 0.4505], ["In", 0.5417, 0.0445, 0.4559], ["In", 0.7552, 0.249, 0.4262], ["In", 0.463, 0.4838, 0.466], ["In", 0.7477, 0.7713, 0.4577], ["Sb", 0.1389, 0.3739, 0.4117], ["Sb", 0.3935, 0.1329, 0.4054], ["Sb", 0.1423, 0.8988, 0.4033], ["Sb", 0.378, 0.6277, 0.4138], ["Sb", 0.6116, 0.3953, 0.4085], ["Sb", 0.8957, 0.1205, 0.3943], ["Sb", 0.6259, 0.8871, 0.4088], ["Sb", 0.877, 0.63, 0.4164], ["In", 0.0168, 0.2672, 0.3603], ["In", 0.2691, 0.0163, 0.3591], ["In", 0.0036, 0.7561, 0.3657], ["In", 0.2509, 0.5036, 0.3644], ["In", 0.5076, 0.2611, 0.3607], ["In", 0.7496, 0.9958, 0.36], ["In", 0.5036, 0.753, 0.3644], ["In", 0.7535, 0.5084, 0.3647], ["Sb", 0.125, 0.125, 0.3171], ["Sb", 0.375, 0.375, 0.3171], ["Sb", 0.125, 0.625, 0.3171], ["Sb", 0.375, 0.875, 0.3171], ["Sb", 0.625, 0.125, 0.3171], ["Sb", 0.875, 0.375, 0.3171], ["Sb", 0.625, 0.625, 0.3171], ["Sb", 0.875, 0.875, 0.3171], ["In", 0.0, 0.0, 0.2718], ["In", 0.25, 0.25, 0.2718], ["In", 0.0, 0.5, 0.2718], ["In", 0.25, 0.75, 0.2718], ["In", 0.5, 0.0, 0.2718], ["In", 0.75, 0.25, 0.2718], ["In", 0.5, 0.5, 0.2718], ["In", 0.75, 0.75, 0.2718], ["Sb", 0.125, 0.375, 0.2265], ["Sb", 0.375, 0.125, 0.2265], ["Sb", 0.125, 0.875, 0.2265], ["Sb", 0.375, 0.625, 0.2265], ["Sb", 0.625, 0.375, 0.2265], ["Sb", 0.875, 0.125, 0.2265], ["Sb", 0.625, 0.875, 0.2265], ["Sb", 0.875, 0.625, 0.2265], ["In", 0.0, 0.25, 0.1812], ["In", 0.25, 0.0, 0.1812], ["In", 0.0, 0.75, 0.1812], ["In", 0.25, 0.5, 0.1812], ["In", 0.5, 0.25, 0.1812], ["In", 0.75, 0.0, 0.1812], ["In", 0.5, 0.75, 0.1812], ["In", 0.75, 0.5, 0.1812], ["Sb", 0.125, 0.125, 0.1359], ["Sb", 0.375, 0.375, 0.1359], ["Sb", 0.125, 0.625, 0.1359], ["Sb", 0.375, 0.875, 0.1359], ["Sb", 0.625, 0.125, 0.1359], ["Sb", 0.875, 0.375, 0.1359], ["Sb", 0.625, 0.625, 0.1359], ["Sb", 0.875, 0.875, 0.1359], ["In", 0.0066, 0.9982, 0.0916], ["In", 0.2489, 0.2522, 0.0901], ["In", 0.0043, 0.4954, 0.09], ["In", 0.2534, 0.7471, 0.0897], ["In", 0.5038, 0.993, 0.0901], ["In", 0.7535, 0.2434, 0.0922], ["In", 0.4985, 0.4965, 0.0893], ["In", 0.74, 0.7564, 0.0927], ["Sb", 0.1318, 0.3793, 0.0426], ["Sb", 0.3698, 0.1133, 0.0472], ["Sb", 0.1408, 0.8859, 0.0457], ["Sb", 0.3704, 0.6151, 0.0414], ["Sb", 0.6259, 0.362, 0.0453], ["Sb", 0.8739, 0.1156, 0.0481], ["Sb", 0.6168, 0.8594, 0.0419], ["Sb", 0.8563, 0.6172, 0.0526], ["In", 0.9798, 0.2624, 0.0074], ["In", 0.2687, 0.996, 0.9929], ["In", 0.9866, 0.7592, 0.0222], ["In", 0.2186, 0.5339, 0.9923], ["In", 0.495, 0.2356, 0.0045], ["In", 0.7678, 0.9709, 0.0052], ["In", 0.5221, 0.704, 0.9966], ["In", 0.7501, 0.4893, 0.0029], ["Si", 0.8049, 0.7382, 0.8778], ["O", 0.0576, 0.8838, 0.7396], ["O", 0.0985, 0.4652, 0.6416], ["Si", 0.4077, 0.0901, 0.5122], ["O", 0.4195, 0.3826, 0.8191], ["Si", 0.7315, 0.8956, 0.5254], ["O", 0.6779, 0.1305, 0.6282], ["O", 0.9362, 0.5831, 0.7114], ["O", 0.8458, 0.4331, 0.5028], ["Si", 0.5963, 0.4979, 0.5282], ["Si", 0.9343, 0.2183, 0.676], ["O", 0.1626, 0.5988, 0.9435], ["O", 0.9582, 0.5604, 0.9462], ["O", 0.5619, 0.3418, 0.7694], ["O", 0.3573, 0.9794, 0.6757], ["Si", 0.1156, 0.5034, 0.7962], ["O", 0.2119, 0.556, 0.7769], ["O", 0.7108, 0.5198, 0.6297], ["O", 0.5509, 0.912, 0.9188], ["O", 0.0705, 0.8776, 0.8773], ["O", 0.2707, 0.4018, 0.9477], ["Si", 0.5697, 0.0984, 0.6458], ["O", 0.5339, 0.8582, 0.8442], ["O", 0.7884, 0.1052, 0.9059], ["Si", 0.3899, 0.3648, 0.9348], ["O", 0.4066, 0.318, 0.7047], ["Si", 0.5834, 0.5092, 0.9404], ["O", 0.2679, 0.6539, 0.6459], ["O", 0.9515, 0.9357, 0.9336], ["Si", 0.9595, 0.8396, 0.7639], ["O", 0.4561, 0.7501, 0.9497], ["O", 0.2894, 0.5214, 0.5211], ["O", 0.0066, 0.8517, 0.8053], ["O", 0.6392, 0.7848, 0.7882], ["O", 0.6133, 0.5723, 0.9785], ["O", 0.8653, 0.8464, 0.9888], ["O", 0.682, 0.4297, 0.9376], ["Si", 0.4937, 0.9262, 0.878], ["O", 0.4544, 0.6423, 0.6703], ["O", 0.8156, 0.9747, 0.697], ["Si", 0.6998, 0.4357, 0.5982], ["Si", 0.7646, 0.2159, 0.6198], ["O", 0.0557, 0.4217, 0.7129], ["O", 0.2525, 0.7549, 0.5713], ["Mg", 0.5717, 0.3768, 0.8214], ["Si", 0.9079, 0.8272, 0.9467], ["O", 0.0553, 0.5209, 0.5043], ["Si", 0.8012, 0.6021, 0.6393], ["O", 0.4406, 0.9822, 0.4936], ["O", 0.9881, 0.302, 0.5149], ["O", 0.3818, 0.3636, 0.5534], ["O", 0.8977, 0.4064, 0.9905], ["O", 0.9909, 0.9139, 0.6636], ["O", 0.0332, 0.0109, 0.6049], ["O", 0.2619, 0.9247, 0.7343], ["Mg", 0.3822, 0.6208, 0.5452], ["O", 0.8438, 0.1823, 0.5891], ["O", 0.9154, 0.7502, 0.8585], ["O", 0.8552, 0.9111, 0.7626], ["O", 0.2022, 0.7469, 0.7567], ["Si", 0.8202, 0.8099, 0.5991], ["O", 0.1936, 0.3305, 0.5176], ["O", 0.8868, 0.3154, 0.4526], ["O", 0.3584, 0.9311, 0.5791], ["O", 0.7379, 0.2573, 0.7482], ["O", 0.1625, 0.0247, 0.6611], ["O", 0.9014, 0.2838, 0.7893], ["O", 0.6742, 0.013, 0.7493], ["Si", 0.1689, 0.7838, 0.5402], ["O", 0.0058, 0.7497, 0.9541], ["O", 0.1758, 0.6055, 0.7066], ["O", 0.1138, 0.8869, 0.5555], ["O", 0.5074, 0.0307, 0.6159], ["Si", 0.4004, 0.039, 0.5936], ["O", 0.5817, 0.5807, 0.9054], ["Si", 0.0112, 0.9203, 0.5748], ["O", 0.3634, 0.3617, 0.4834], ["Si", 0.3695, 0.8085, 0.5765], ["Si", 0.0241, 0.5926, 0.5384], ["Si", 0.9282, 0.9678, 0.5026], ["O", 0.5953, 0.461, 0.5723], ["Si", 0.5679, 0.1426, 0.8697], ["O", 0.7551, 0.6612, 0.7461], ["Si", 0.0926, 0.4059, 0.85], ["O", 0.0662, 0.3936, 0.9502], ["O", 0.7489, 0.2898, 0.8809], ["O", 0.498, 0.1672, 0.4953], ["Si", 0.2794, 0.066, 0.6614], ["O", 0.1537, 0.058, 0.9652], ["O", 0.8837, 0.1685, 0.8455], ["O", 0.9453, 0.9937, 0.5463], ["O", 0.8756, 0.0713, 0.4861], ["Si", 0.6189, 0.2729, 0.739], ["Si", 0.7603, 0.9339, 0.7346], ["Si", 0.1697, 0.8411, 0.7296], ["O", 0.9945, 0.1852, 0.9597], ["O", 0.5004, 0.5662, 0.5155], ["O", 0.5798, 0.3966, 0.5029], ["O", 0.7617, 0.6227, 0.8777], ["O", 0.9223, 0.2221, 0.7203], ["Si", 0.0307, 0.5568, 0.6241], ["Si", 0.7033, 0.1375, 0.9366], ["O", 0.3812, 0.3462, 0.8914], ["O", 0.0565, 0.0802, 0.9018], ["O", 0.0123, 0.5066, 0.7734], ["O", 0.0817, 0.5273, 0.8394], ["O", 0.9399, 0.826, 0.5862], ["Si", 0.3859, 0.6584, 0.6329], ["Mg", 0.4809, 0.2946, 0.5194], ["O", 0.4023, 0.5784, 0.5992], ["Si", 0.1667, 0.3534, 0.9273], ["Si", 0.8728, 0.8873, 0.673], ["O", 0.7481, 0.8576, 0.5668], ["O", 0.0492, 0.5512, 0.5796], ["O", 0.7142, 0.0217, 0.5232], ["O", 0.4965, 0.044, 0.8646], ["O", 0.589, 0.0353, 0.6837], ["Si", 0.0535, 0.6338, 0.9588], ["O", 0.171, 0.7957, 0.6872], ["O", 0.8066, 0.8785, 0.6353], ["Si", 0.1008, 0.244, 0.517], ["O", 0.0689, 0.1822, 0.8104], ["O", 0.385, 0.8847, 0.8956], ["O", 0.7229, 0.8083, 0.856], ["Si", 0.0933, 0.1373, 0.9398], ["Mg", 0.2001, 0.237, 0.7988], ["O", 0.8653, 0.4102, 0.7361], ["O", 0.6906, 0.1253, 0.4611], ["Si", 0.2889, 0.2727, 0.7074], ["Si", 0.8563, 0.6786, 0.7182], ["O", 0.4166, 0.2656, 0.9587], ["O", 0.5554, 0.6837, 0.7324], ["O", 0.3612, 0.6293, 0.7358], ["O", 0.5911, 0.6629, 0.8413], ["O", 0.9308, 0.7242, 0.7557], ["Si", 0.2393, 0.6349, 0.7438], ["O", 0.6973, 0.3185, 0.6094], ["O", 0.8251, 0.2435, 0.658], ["O", 0.465, 0.9849, 0.7378], ["O", 0.797, 0.4523, 0.5706], ["O", 0.7412, 0.2512, 0.9515], ["O", 0.411, 0.8082, 0.7089], ["Si", 0.5009, 0.3108, 0.6729], ["O", 0.9158, 0.9579, 0.8617], ["Si", 0.099, 0.3818, 0.6742], ["Si", 0.3917, 0.2967, 0.8496], ["Mg", 0.4426, 0.4379, 0.5967], ["Si", 0.9682, 0.2365, 0.8229], ["O", 0.0774, 0.7026, 0.5347], ["O", 0.2237, 0.804, 0.5016], ["O", 0.6481, 0.4678, 0.8498], ["O", 0.113, 0.1918, 0.4747], ["Si", 0.5701, 0.047, 0.7278], ["O", 0.3034, 0.2249, 0.8366], ["O", 0.4195, 0.1069, 0.5568], ["Si", 0.4474, 0.6906, 0.7115], ["O", 0.0929, 0.1715, 0.5511], ["O", 0.9105, 0.545, 0.6321], ["Si", 0.6477, 0.578, 0.8665], ["O", 0.4315, 0.7589, 0.544], ["O", 0.8218, 0.777, 0.9208], ["O", 0.4985, 0.1955, 0.656], ["O", 0.7831, 0.6423, 0.6795], ["Si", 0.7801, 0.172, 0.8677], ["Mg", 0.4105, 0.3409, 0.7662], ["Si", 0.9771, 0.8534, 0.8474], ["O", 0.6907, 0.8358, 0.7228], ["Si", 0.4411, 0.8665, 0.9365], ["O", 0.3145, 0.0933, 0.6197], ["O", 0.1627, 0.3952, 0.886], ["Si", 0.7619, 0.1131, 0.4975], ["O", 0.0237, 0.292, 0.6605], ["Si", 0.7605, 0.3416, 0.921], ["O", 0.5962, 0.1555, 0.9138], ["O", 0.4732, 0.4532, 0.9461], ["Si", 0.6218, 0.7791, 0.8318], ["O", 0.7894, 0.2305, 0.5107], ["O", 0.6878, 0.0641, 0.971], ["O", 0.2755, 0.2767, 0.7519], ["O", 0.2825, 0.16, 0.69], ["O", 0.5555, 0.165, 0.7398], ["O", 0.6587, 0.827, 0.5002], ["O", 0.8729, 0.3929, 0.9206], ["O", 0.6759, 0.1343, 0.8471], ["Si", 0.8765, 0.313, 0.4974], ["O", 0.7024, 0.5603, 0.5206], ["Si", 0.2978, 0.4012, 0.5225], ["O", 0.0717, 0.6609, 0.6439], ["O", 0.5103, 0.243, 0.8533], ["O", 0.6038, 0.3211, 0.698], ["O", 0.4872, 0.3919, 0.6419], ["O", 0.1709, 0.2318, 0.9291], ["O", 0.9752, 0.1087, 0.6625], ["O", 0.7957, 0.692, 0.6069], ["O", 0.0722, 0.6263, 0.0037], ["O", 0.4066, 0.7726, 0.6176], ["Mg", 0.9732, 0.1345, 0.5765], ["Si", 0.6593, 0.7367, 0.7473], ["Si", 0.1699, 0.6803, 0.6703], ["Si", 0.0018, 0.973, 0.8944], ["Si", 0.0452, 0.0155, 0.6504], ["Si", 0.3754, 0.9241, 0.7152], ["O", 0.2138, 0.343, 0.6826], ["O", 0.8419, 0.8773, 0.5012], ["O", 0.3923, 0.9326, 0.9696], ["O", 0.9946, 0.3334, 0.8516], ["O", 0.8977, 0.6061, 0.5353], ["Si", 0.9648, 0.4829, 0.7331], ["O", 0.1517, 0.3849, 0.8093], ["Si", 0.8133, 0.5175, 0.5338], ["O", 0.299, 0.1345, 0.4996], ["Si", 0.8558, 0.2921, 0.7486], ["Si", 0.9497, 0.4381, 0.9508], ["O", 0.8854, 0.7861, 0.6961], ["O", 0.0264, 0.9441, 0.4795]]}, "definitions": "The barrier for holes is the channel's valence edge less the insulator's, and that for electrons is the insulator's conduction edge less the channel's. By our own rule, the glass's valence edge passes over one filled level for every 20 anions, which in oxides usually puts it 0.2 to 0.7 eV under the highest, and with nitrogen can put it further. Its conduction edge passes over up to as many empty levels that are spread over fewer than ten atoms.", "notes_on_the_results": {"caveats": ["The channel has next to no gap in this calculation, and any that the real one has would lower the barrier for electrons."]}, "run_times": ["r²SCAN and HSE06 on the channel's crystal in our DFT code (8 atoms): 59 s on 16 vCPUs (AMD EPYC).", "melt, quench and vibrations of the glass with PET-MAD, 6 runs (116 atoms): 1,085 to 1,237 s each on 4 vCPUs (Intel Xeon).", "r²SCAN relaxation of the glass in our DFT code, 6 runs (116 atoms): 180 to 485 s each on 16 vCPUs (AMD EPYC, Intel Xeon).", "levels of the glass in our DFT code, once with HSE06 and twice with dielectric-dependent PBE0, 6 runs (116 atoms): 208 to 313 s each on 16 vCPUs (AMD EPYC).", "melt and quench of the insulator on the channel with PET-MAD, 10 runs (303 atoms): 1,390 to 2,011 s each on 16 vCPUs (AMD EPYC).", "r²SCAN relaxation of the stack in our DFT code, 10 runs (303 atoms): 459 to 1,261 s each on 16 vCPUs (AMD EPYC, Intel Xeon)."]}